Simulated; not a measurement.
{"formula": "TaRuAs", "space_group": "F-43m", "property": "Seebeck coefficient against doping and temperature", "of": {"carriers": "electrons"}, "method": {"name": "Boltzmann equation at a constant relaxation time, on HSE06's bands with spin–orbit coupling, as our own script fitted them to its levels and r²SCAN's", "program": "The DFT code and BoltzTraP2 26.3.1", "known_error": "In our tests on 16 doped crystals with gaps under 1 eV in r²SCAN, it missed 66 measured coefficients by 20 μV/K in the median, and nine in ten by under 70."}, "notes": ["BoltzTraP2 interpolated the bands from 152 k-points that symmetry leaves distinct, and misses further points near the edges by about 1 meV.", "Each mass is that of one parabolic band with as many electrons and the same conductivity or Seebeck coefficient.", "While one sign of carrier conducts, the coefficient depends on how the relaxation time changes with energy, and not on its length. The second set of values has scattering in proportion to the density of states, which in doped crystals missed measurements by more, nearly always falling short, and sometimes had the wrong sign.", "Doping only moves the Fermi level in the static crystal's bands, which is crude at 10²¹ per cm³. Phonon drag and polarons are left out, and whether the crystal can be so doped or so heated isn't calculated."], "structure": {"cell": {"a": 5.934}, "sites": [["Ta", "4a", 0, 0, 0], ["Ru", "4c", 0.25, 0.25, 0.25], ["As", "4b", 0.5, 0.5, 0.5]], "relaxed_in": "r²SCAN", "starting_structure": "a calculated one from the Alexandria database"}, "values": {"net_doping_per_cm3": [1e+18, 1e+19, 1e+20, 1e+21], "seebeck_coefficient_microvolt_per_K": {"300 K": [-464, -270, -104, -51], "600 K": [-565, -368, -188, -93], "900 K": [-640, -445, -258, -128]}, "seebeck_coefficient_with_scattering_by_density_of_states_microvolt_per_K": {"300 K": [-409, -219, -68, -7], "600 K": [-500, -303, -122, -14], "900 K": [-553, -356, -167, -32]}, "conductivity_over_relaxation_time_1e18_per_ohm_m_s": {"300 K": [0.086, 0.86, 8.2, 66], "600 K": [0.081, 0.8, 7.8, 64], "900 K": [0.074, 0.74, 7.2, 61]}, "undoped_seebeck_coefficient_microvolt_per_K": {"900 K": -234}, "undoped_seebeck_coefficient_with_scattering_by_density_of_states_microvolt_per_K": {"900 K": -609}, "undoped_conductivity_over_relaxation_time_1e18_per_ohm_m_s": {"900 K": 0.0049}, "undoped_carriers_of_each_sign_per_cm3": {"900 K": 4.3e+16}, "fermi_level_above_the_conduction_band_bottom_eV": {"300 K": [-0.07, -0.01, 0.09, 0.33], "600 K": [-0.2, -0.08, 0.06, 0.31], "900 K": [-0.37, -0.19, 0.01, 0.29]}, "conductivity_mass_in_electron_masses": {"300 K": [0.33, 0.33, 0.34, 0.43], "600 K": [0.35, 0.35, 0.36, 0.44], "900 K": [0.38, 0.38, 0.39, 0.46]}, "seebeck_mass_in_electron_masses": {"300 K": [0.8, 0.8, 0.82, 1.7], "600 K": [0.87, 0.87, 0.93, 1.7], "900 K": [1.1, 1.1, 1.1, 1.6]}, "highest_power_factor_over_relaxation_time_1e10_W_per_m_K2_s": {"300 K": 17, "600 K": 56, "900 K": 100}, "doping_at_that_power_factor_per_cm3": {"300 K": 1e+21, "600 K": 1e+21, "900 K": 1e+21}, "seebeck_coefficient_at_that_power_factor_microvolt_per_K": {"300 K": -51, "600 K": -93, "900 K": -128}, "with_a_coefficient_of_at_least_100_microvolt_per_K": {"highest_power_factor_over_relaxation_time_1e10_W_per_m_K2_s": {"300 K": 9.2, "600 K": 51}, "doping_at_that_power_factor_per_cm3": {"300 K": 7e+19, "600 K": 8e+20}, "seebeck_coefficient_at_that_power_factor_microvolt_per_K": {"300 K": -129, "600 K": -100}}, "gap_of_these_bands_eV": 1.32}, "ground_state": {"method": "r²SCAN", "program": "dft", "energy_above_hull_meV_per_atom": 0, "magnetic_order": "none"}, "notes_on_the_results": {"notes": ["The bands are r²SCAN's, corrected by a fit to HSE06's own levels at 58 k-points. Near the edges the fit misses a point that is left out of it by about 2 meV, on average.", "The bands have a gap of 1.32 eV, against a gap of 0.86 eV in r²SCAN with spin–orbit coupling.", "Within 0.3 eV of their bottom, the conduction bands have minima at Γ (one valley), at X (3 valleys) and at a point near k = (0.62, 0.6, 0) (12 valleys, in one spin–orbit branch, 0.26 eV higher). Here k is in the reciprocal axes of the conventional cell. Valleys with a barrier of under 15 meV between them count as one. Where the coupling parts the spins, a valley that is named for a point may lie beside it.", "The undoped values hang on the gap, and the coefficient above all on the assumption that electrons and holes have the same relaxation time. At 900 K they hold only for a perfect crystal, since a real one's defects can outnumber so few carriers. At 300 and 600 K the gap is too wide for the sums to give them.", "The highest power factor is sought among the dopings of 10¹⁷ to 10²¹ per cm³ that give the coefficient the carriers' own sign, and leave the Fermi level within 0.5 eV of the gap. At 300, 600 and 900 K it is still rising at one of those limits. At 300 and 600 K its coefficient is under 100 μV/K in size, so the carriers' own conduction of heat would leave a poor thermoelectric.", "The remaining notes are on the crystal's structure and ground state.", "At its size, the gap in r²SCAN is typically 20 to 40% too narrow, by our tests, and can be under half the real one."]}, "run_times": {"this_property": ["r²SCAN+SOC single point with band energies, 6 runs (3 atoms, 7×7×7 k-mesh): from 9 s (bands at 10 k-points) to 26 s (bands at 113 k-points) on 4 vCPUs (Intel Xeon), summing to 80 s.", "Gaussian-process model of a hybrid's correction to the bands, 3 runs: 1 to 2 s each on 4 vCPUs (AMD EPYC), summing to 5 s.", "HSE06+SOC single point with band energies, 2 runs (3 atoms, 5×5×5 k-mesh, light settings): 22 s (bands at 28 k-points) and 39 s (bands at 20 k-points) on 16 vCPUs (Intel Xeon).", "BoltzTraP2, band interpolation and Boltzmann transport (3 atoms, 10 bands, 152 irreducible k-points): 12 s on 4 vCPUs (AMD EPYC).", "BoltzTraP2, band interpolation and search for valleys (3 atoms, 10 bands, 152 irreducible k-points): 6 s on 4 vCPUs (AMD EPYC).", "Together these used 23 vCPU-minutes."]}}